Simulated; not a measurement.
{"formula": "Sr2Ir4InGe3", "space_group": "P-4m2", "property": "Bader charges", "method": {"name": "r²SCAN, with Bader's analysis of the density", "program": "our DFT code", "known_error": "In our tests on over 100 crystals, our DFT code's and VASP's mean charges of an element differed by 0.01 e in the median, and by about 0.3 e at most, in perchlorates, where our DFT code's match a calculation with all the electrons."}, "notes": ["Sites are numbered by element in the order of the structure's list, and are given only where an element's atoms differ by 0.05 e or more.", "A Bader charge is not an oxidation state: in a salt it's usually smaller, and in an alloy it also counts how the atoms share the space.", "Our own script averages the atoms' charges, and gives any maximum of the density on a bond between two like atoms of a non-metal or metalloid to those atoms.", "Electrons between the atoms, as in an electride, count as an atom's unless the density has a maximum there.", "The values leave out spin–orbit coupling."], "structure": {"cell": {"a": 4.298, "c": 10.553}, "sites": [["Sr", "2g", 0, 0.5, 0.2438], ["Ir", "1a", 0, 0, 0], ["Ir", "1b", 0.5, 0.5, 0], ["Ir", "2g", 0, 0.5, 0.6423], ["In", "1c", 0.5, 0.5, 0.5], ["Ge", "1d", 0, 0, 0.5], ["Ge", "2g", 0, 0.5, 0.8784]], "relaxed_in": "r²SCAN", "starting_structure": "a calculated one from the Alexandria database"}, "values": {"mean_charges_e": {"Sr": 1.41, "Ir": -1.06, "In": 0.62, "Ge": 0.26}, "charges_of_unlike_sites_e": {"Ir1": -0.83, "Ir2": -0.83, "Ir3": -1.29, "Ge1": 0.18, "Ge2": 0.3}, "mean_basin_volumes_Å3": {"Sr": 17.1, "Ir": 23.9, "In": 17.1, "Ge": 16.0}}, "ground_state": {"method": "r²SCAN", "program": "our DFT code", "energy_above_hull_meV_per_atom": 52, "magnetic_order": "none"}, "run_times": {"this_property": ["Our DFT code, r²SCAN single point with Bader charges (10 atoms, 432 k-points): 54 s on 4 vCPUs (AMD EPYC)."]}}